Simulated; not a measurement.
{"formula": "Al2CS", "space_group": "I-42d", "property": "piezoelectric response", "method": {"name": "r²SCAN, from the Berry phases and stresses of strained cells, the Born charges and the vibrations at Γ, at 0 K", "program": "dft", "known_error": "In our tests of r²SCAN on three crystals like wurtzite, d₃₃ was 2 to 20% from the measured one, and a soft crystal's coefficients, or those whose electrons' and atoms' parts largely cancel, can be much further off."}, "notes": ["The coefficients are the independent ones of one domain, in Voigt's notation, with x along a and y in the plane of a and b. e is for a held strain, and d for a free crystal.", "The remaining notes are on the crystal's structure and ground state.", "The gap in r²SCAN is typically 20 to 30% too narrow, by our tests."], "caution": "Some of these results are doubtful; see the notes after them.", "structure": {"cell": {"a": 5.015, "c": 9.681}, "sites": [["Al", "8d", 0.1762, 0.25, 0.125], ["C", "4a", 0, 0, 0], ["S", "4b", 0, 0, 0.5]], "relaxed_in": "r²SCAN", "starting_structure": "a calculated one from the Open Quantum Materials Database"}, "values": {"largest_longitudinal_e_C_per_m2": 0.09, "largest_longitudinal_d_pC_per_N": 0.5, "largest_shear_d_pC_per_N": 1.6, "size_of_hydrostatic_d_pC_per_N": 0.0, "largest_longitudinal_g_mV_m_per_N": 5.1, "largest_thickness_coupling_k2_percent": 0.0, "largest_shear_thickness_coupling_k2_percent": 0.1, "largest_clamped_film_e31f_C_per_m2": 0.15, "largest_harvesting_figure_GPa": 0.3, "e_C_per_m2": {"e14": 0.04, "e36": 0.15}, "d_pC_per_N": {"d14": 0.4, "d36": 1.6}, "elastic_constants_GPa": {"C11": 187, "C12": 85.4, "C13": 91.4, "C33": 182, "C44": 104, "C66": 93.6}}, "ground_state": {"method": "r²SCAN", "program": "dft", "energy_above_hull_meV_per_atom": 0, "magnetic_order": "none"}, "notes_on_the_results": {"notes": ["The longitudinal e is largest in size along (x, y, z) = (0.58, 0.58, 0.58), at +0.09 C/m². Of that, +0.84 comes from the electrons with the atoms held, and −0.75 from the atoms' shifts.", "A plate's most nearly longitudinal thickness vibration has a coupling k² of under 0.1%, however the plate is cut. A shear thickness vibration's k² is up to 0.1%, with the normal along (x, y, z) = (0.70, 0.00, 0.71).", "In a film that its substrate holds in the plane, the transverse coefficient e₃₁,f, which is the charge on its faces for a stretch in the plane, is up to 0.15 C/m² in size, with the film's normal along c. The harvesting figure e₃₁,f²/ε is up to 0.3 GPa, with the normal along c, where the film's relative permittivity is 8.9.", "In size, the largest longitudinal d is 0.5 pC/N, along (x, y, z) = (0.58, 0.58, 0.58). The largest voltage coefficient g of a plate with electrodes on its faces, which is d over the free crystal's permittivity, both along its normal, is 5.1 mV m/N, along (x, y, z) = (0.57, 0.57, 0.60). The largest shear coefficient of any cut is 1.6 pC/N in size, with the field along c, and the shear in the plane normal to the field. The crystal isn't polar, so an equal pressure on all sides gives no polarisation.", "The electrons' and the atoms' parts largely cancel, so e and the figures that follow from it are rough."]}, "run_times": {"this_property": ["r²SCAN DFPT Γ-point phonons, permittivity and Born charges with their ground state (8 atoms, 128 k-points, 128-point k-mesh for the field's response in a reduced basis): 1.7 min on 16 vCPUs (Intel Xeon).", "r²SCAN single point with Berry-phase polarisation, 5 runs (8 atoms, 5×5×5 k-mesh): 7 to 15 s each on 4 vCPUs (AMD EPYC), summing to 58 s.", "Together these used 31 vCPU-minutes."]}}